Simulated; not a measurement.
{"formula": "RbTlHg2F8", "space_group": "P2/m", "property": "relaxed structure and formation energy", "method": {"name": "r²SCAN", "program": "our DFT code", "known_error": "On oxides and halides in our tests, it missed measured formation enthalpies by 0.07 eV per atom and volumes by 1% on average. Its competing phases and elements may have used any of our builds. Put on one zero, their energies agreed within 0.13 meV per atom in nine of ten, but about one magnetic run in fifty ended in another state."}, "notes": ["The values with spin–orbit coupling rest on a further run, with no atom moved. All the others leave it out. In our tests on six compounds, our DFT code and VASP differed by 0.01 eV per atom on average in the coupling's effect on the formation energy.", "The hull is built from a list of measured and predicted phases of these elements, in the same method. Most of those were relaxed by a learned potential and then loosely by DFT, which in a few left the potential's cell as it was.", "Without spin–orbit coupling, which lowers free atoms of Tl, Pb, Bi and Po, the cohesive energy is too high.", "A label such as F1 counts that element's sites, in the structure's order.", "The formation energy is relative to bcc Rb, hcp Tl, solid Hg and F₂ molecules.", "Our list of phases has no other structure of this formula, so none was compared.", "The gap of a halide in r²SCAN is typically 25 to 35% too narrow, by our tests."], "structure": {"cell": {"a": 5.658, "b": 4.337, "c": 8.119, "beta": 95.36}, "sites": [["Rb", "1a", 0, 0, 0], ["Tl", "1c", 0, 0, 0.5], ["Hg", "2n", 0.4837, 0.5, 0.7353], ["F", "2m", 0.2506, 0, 0.7239], ["F", "2m", 0.2517, 0, 0.3247], ["F", "2n", 0.2314, 0.5, 0.5271], ["F", "2n", 0.2826, 0.5, 0.0591]], "relaxed_in": "r²SCAN", "before_relaxation": {"source": "a calculated one from the Alexandria database", "space_group": "P-1", "cell": {"a": 4.433, "b": 5.765, "c": 8.336, "alpha": 84.02, "beta": 89.7, "gamma": 89.12}, "sites": [["Rb", "1a", 0, 0, 0], ["Tl", "1b", 0, 0, 0.5], ["Hg", "2i", 0.4962, 0.5157, 0.7328], ["F", "2i", 0.006, 0.2481, 0.6729], ["F", "2i", 0.0105, 0.2502, 0.2759], ["F", "2i", 0.4911, 0.769, 0.5271], ["F", "2i", 0.4964, 0.2808, 0.937]]}}, "values": {"formation_energy_eV_per_atom": -1.961, "energy_above_hull_meV_per_atom": 45, "cohesive_energy_eV_per_atom": 2.86, "band_gap_eV": 2.35, "gap_is_direct": false, "least_direct_gap_eV": 2.88, "density_g_per_cm3": 7.06, "volume_Å3_per_atom": 16.53, "magnetic_order": "none", "formation_energy_with_spin_orbit_eV_per_atom": -1.943, "band_gap_with_spin_orbit_eV": 2.27, "least_direct_gap_with_spin_orbit_eV": 2.81, "dimensions_of_bonding": 3, "is_polar": false, "nearest_neighbours_Å": {"Hg–F": 2.03, "Tl–F": 2.11, "Rb–F": 2.71}, "neighbours": {"Rb": "8 F (4 at 2.71, 2 at 2.76 and 2 at 2.88 Å)", "Tl": "8 F (2 at 2.11, 2 at 2.20 and 4 at 2.53 Å)", "Hg": "7 F (2 at 2.03 to 2.11 and 5 at 2.54 to 2.79 Å, the nearest two 178° apart) [1 more F at 2.96 Å]", "F1 and F2": "1 Tl at 2.11 to 2.20 Å, 2 Hg at 2.54 to 2.70 Å and 1 Rb at 2.76 to 2.88 Å", "F3": "2 Hg at 2.11 and 2.79 Å and 2 Tl at 2.53 Å", "F4": "1 Hg at 2.03 Å and 2 Rb at 2.71 Å"}, "shortest_distances_of_other_pairs_Å": {"Hg–Hg": 3.84, "Tl–Hg": 3.86}, "lowest_mixture_of_other_formulas": [{"formula": "HgF2", "space_group": "Fm-3m", "share_of_atoms": 0.5, "formation_energy_eV_per_atom": -1.614, "structure_is_from": "the Materials Project"}, {"formula": "RbTlF4", "space_group": "Pbcm", "share_of_atoms": 0.5, "formation_energy_eV_per_atom": -2.398, "structure_is_from": "the Materials Project"}], "energy_above_that_mixture_meV_per_atom": 45}, "notes_on_the_results": {"notes": ["DFT reaches this structure both by itself and after a learned potential has taken the relaxation's first steps. No distortion of lower symmetry was looked for, except any that an order of spins or orbitals brings, so the crystal may be unstable against one.", "The crystal's relaxation began in space group P-1 with 12 atoms in the primitive cell, and ended within 0.03 Å of the higher symmetry of space group P2/m.", "Through its 8 F, Tl shares edges with 2 Tl and 8 Hg. Through its 7 F, Hg shares edges with 4 Tl and 3 Hg. That count leaves out Rb.", "No moments survive from a start with parallel spins.", "The band gap is indirect, from the zone-boundary point k = (0, 0.5, 0.5) to Γ. The least direct gap lies at Γ. Here k is in the reciprocal axes of the conventional cell."]}, "run_times": {"relaxation_and_ground_state": ["The learned potential PET-MAD, first guess at the structure, which DFT may not use (12 atoms): 12 s on 4 vCPUs (Intel Xeon).", "Our DFT code, r²SCAN single point, 3 runs (12 atoms): from 15 s (36 k-points) to 23 s (48 k-points, spin-polarised) on 4 vCPUs (Intel Xeon), summing to 60 s.", "Our DFT code, r²SCAN relaxation, 3 runs (12 atoms): from 7 s (32 k-points, 7 steps) to 15 s (210 k-points, 2 steps) on 16 vCPUs (Intel Xeon), summing to 35 s.", "Our DFT code, r²SCAN single point with band energies (12 atoms, 48 k-points, bands at 186 k-points): 7 s on 16 vCPUs (AMD EPYC).", "Our DFT code, r²SCAN single point with band energies, 2 runs (12 atoms, 48 k-points): 15 s (bands at 29 k-points) and 19 s (bands at 15 k-points) on 4 vCPUs (Intel Xeon).", "Our DFT code, r²SCAN+SOC single point with band energies (12 atoms, 36 k-points, bands at 13 k-points): 11 s on 16 vCPUs (Intel Xeon).", "Together these used 21 vCPU-minutes."]}}